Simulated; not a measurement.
{"material": "amorphous Ta₅₅Si₄₅ oxide", "nominal_atomic_percent": {"O": 69.47, "Si": 13.74, "Ta": 16.79}, "how_its_cells_were_made": "The learned potential PET-MAD-S 1.6 cooled 6 melts of about 99 atoms (starting temperature 4400 to 4500 K) at 97 to 99 K/ps, with its pressure corrected to DFT's, to 45% of their starting temperature, and then to 300 K in a few ps. VASP, in r²SCAN+rVV10 without spin, then relaxed each glass's atoms and volume at 0 K. Springs kept the hot anions from pairing. So fast a quench leaves more disorder than a real glass has, and the composition may really crystallise or unmix.", "cells": 6, "density": {"method": "The volume that VASP's r²SCAN+rVV10 gave after the learned potential's quench.", "known_error": "It was 4% from the measured density (root mean square) in 45 oxide glasses and dense films.", "g_per_cm3": 5.23}, "thermal_conductivity": {"method": "Calculated by the harmonic theory of Allen and Feldman, in r²SCAN+rVV10 without spin, by our plane-wave PAW DFT code. That relaxed each cell's atoms again at its volume, to 0.003 eV/Å, and found its force constants by perturbation theory, at 500 eV and Γ. They were interpolated to 4×4×4 wavevectors, with the long-ranged forces of the Born charges. A mode's diffusivity sums its couplings to the others by the heat flux, and we gave that sum's delta function a Gaussian's standard deviation of 1.2 to 1.3 meV, which is four spacings of the lower half of the modes. The modes have Bose–Einstein statistics, and the structure is frozen at every temperature. Anharmonicity, the long free paths of sound waves, any electrons' heat and a film's interfaces are left out.", "known_error": "It usually reads low, and it failed its check on films. For about 55 bulk oxide glasses at room temperature, it gave a median 0.8 of the measured value, and 0.65 to 1.1 for eight in ten. About a quarter of those were measured as diffusivities, which we multiplied by our own heat capacities. For 19 oxide and nitride films the median was 0.8 too, but that range was 0.5 to 1.6, and it predicted the changes between one laboratory's films no better than assuming none. In–Zn and In–Ga–Zn oxides read 0.45 to 0.75, and no oxide of Hf or Zr could be checked. Other temperatures are nearly unchecked, and the cold values can be much lower still, as Si₃N₄'s was at 100 K.", "numerical_tests": "In tests on three to fourteen oxide cells each, other k-points, a higher cutoff or HSE06 moved the value at 300 K by under 2%. Twice the atoms moved Al₂O₃'s by 2%, and SiO₂'s by −1 ± 8%. VASP's force constants, with our own sum, agreed within 3% in two cells.", "at_300_k_w_per_m_k": 0.62, "its_standard_error_over_the_cells": 0.02, "by_cell_at_300_k_w_per_m_k": {"1": 0.659, "2": 0.596, "3": 0.535, "4": 0.624, "5": 0.661, "6": 0.646}, "thermal_diffusivity_at_300_k_mm2_per_s": 0.319, "by_temperature_w_per_m_k": {"100 K": 0.334, "150 K": 0.443, "200 K": 0.519, "250 K": 0.576, "300 K": 0.62, "400 K": 0.683, "500 K": 0.723, "600 K": 0.75}}, "minimum_thermal_conductivity": {"method": "Cahill and Pohl's formula, for comparison, with the speeds of sound from Voigt's averages of VASP's r²SCAN+rVV10 elastic constants. For those a learned potential proposed how the ions follow a strain.", "known_error": "For about 75 oxides and nitrides, the value at 300 K was a median 1.0 times the measured one, and 0.7 to 1.6 for eight in ten. Such cells' Young's moduli average about a fifth under the measured ones, so the speeds are probably a tenth low.", "longitudinal_and_transverse_speeds_km_per_s": [4.12, 2.45], "at_300_k_w_per_m_k": 0.79, "at_high_temperature_w_per_m_k": 0.85}, "thermodynamics": {"method": "Our harmonic sums over the same r²SCAN+rVV10 modes of our DFT code, at constant volume.", "known_error": "They weren't checked against measurements. They leave out anharmonicity, expansion, the glass transition and the configurational entropy.", "heat_capacity_j_per_g_k": {"100 K": 0.152, "150 K": 0.226, "200 K": 0.285, "250 K": 0.333, "300 K": 0.371, "400 K": 0.425, "500 K": 0.46, "600 K": 0.483}, "vibrational_entropy_at_300_k_j_per_k_and_mole_of_atoms": 17.7, "zero_point_energy_mev_per_atom": 85.6}, "vibrations": {"method": "Our sums over the same harmonic r²SCAN+rVV10 modes and Allen–Feldman diffusivities of our DFT code, with the cells pooled. A participation ratio is 1 where all atoms share a mode's energy equally.", "known_error": "They weren't checked against measurements. In four cells of various glasses, VASP's wavenumbers agreed within about 5 cm⁻¹ (root mean square). So small a cell describes the lowest band poorly, and overstates a localised mode's participation ratio.", "columns": ["per cent of the modes", "their mean diffusivity in mm²/s", "per cent of the conductivity at 300 K", "their mean participation ratio at Γ", "per cent of the infrared intensity at Γ, by the Born charges of every cell"], "by_wavenumber_per_cm": {"0 to 100": [9.3, 0.587, 25.1, 0.24, 0.4], "100 to 200": [14.7, 0.387, 25.4, 0.37, 2.2], "200 to 300": [14.7, 0.32, 19.4, 0.4, 6.4], "300 to 400": [13.5, 0.259, 13.0, 0.37, 8.7], "400 to 500": [10.0, 0.172, 5.6, 0.27, 7.3], "500 to 600": [7.8, 0.131, 2.7, 0.19, 8.5], "600 to 700": [7.0, 0.168, 2.6, 0.17, 15.2], "700 to 800": [5.3, 0.243, 2.3, 0.18, 10.1], "800 to 900": [4.3, 0.249, 1.4, 0.16, 11.7], "900 to 1000": [5.2, 0.231, 1.2, 0.17, 16.0], "1000 to 1100": [5.4, 0.253, 1.0, 0.17, 9.2], "1100 to 1200": [2.6, 0.21, 0.3, 0.1, 3.7], "1200 to 1300": [0.3, 0.078, 0.0, 0.02, 0.5]}}, "dielectric_response": {"method": "Perturbation theory in r²SCAN+rVV10 by our DFT code, on a shifted 2×2×2 mesh, with the ions' part from the harmonic modes at Γ. One soft mode can dominate that part in a cell, so these are medians over every cell.", "known_error": "These weren't themselves checked against measurements. In 356 oxide cells both constants were a median 2% above those of a method in VASP, whose static constant erred by about 25% against measured oxides. That one was 1.6 to 1.8 times too high for five of nine films with much La or Zr, and only 0.4 to 0.6 of the four highest measured constants, those of Nb₂O₅, SrTa₂O₆, LaLuO₃ and a bismuth borate.", "electronic_dielectric_constant": 3.2, "static_dielectric_constant": 10.0, "mean_born_charges_e": {"O": -2.08, "Si": 3.76, "Ta": 5.55}}, "run_times": ["r²SCAN+rVV10 relaxation, perturbation theory with a field and Allen–Feldman sums in our DFT code, 6 runs (98 to 102 atoms): 449 to 563 s each on 16 vCPUs (AMD EPYC)."]}